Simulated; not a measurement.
{"formula": "Mn4CoNi3Ge4", "space_group": "Pm", "property": "magnetic ground state among collinear orders", "method": {"name": "r²SCAN", "program": "dft", "known_error": "On metals of V to Ni other than oxides and halides in our tests, it told rightly whether a magnet has a net moment or is an antiferromagnet in 82 of 96, made strong magnets' net moments 14% too large on average, and gave moments to 13 of 22 that have no magnetic order. Its competing phases and elements may have used any of our builds. Put on one zero, their energies agreed within 0.13 meV per atom in nine of ten, but about one magnetic run in fifty ended in another state."}, "notes": ["The moments are spins alone, and a site's is that within a sphere whose radius is about 0.4 of its atom's shortest bond.", "A label such as Mn1 counts that element's sites, in the structure's order.", "r²SCAN puts the magnetic metals Cr, Fe and Co too low in energy beside many of their compounds, so one that has been made can seem unstable, most of all where that element is among its competing phases.", "Plain r²SCAN's moments in the antiferromagnetic metals that we tested were about right where the measured ones are large, but 1 to 2 μB too high where those are about 2 μB or less. Plain r²SCAN also gives moments, small or large, to many metals that have no magnetic order.", "r²SCAN's large moments on Mn made several metals' volumes over 5% too large in our tests."], "caution": "Some of these results are doubtful; see the notes after them.", "values": {"magnetic_order": "antiferromagnetic", "kind_of_order_is_decided_in_this_method": false, "net_moment_μB_per_formula_unit": 0.0, "site_moments_μB": {"Mn1": [3.62, -3.62], "Mn2": [3.69, -3.69], "Mn3": [3.63, -3.63], "Mn4": [3.67, -3.67], "Co": [0.92, -0.92], "Ni1": [0.06, -0.06], "Ni2": [0.05, -0.05], "Ge1": [0.09, -0.09], "Ge3": [0.1, -0.1], "Ge4": [0.05, -0.05]}, "list_of_orders": [{"order": "parallel spins", "energy_meV_per_magnetic_atom": 0}, {"order": "spins opposed in none of the Mn3–Mn4 pairs at 3.11 Å, none of the Mn2–Mn4 pairs at 3.17 Å, half of the Mn1–Mn2 pairs at 3.17 Å and none of the Mn1–Mn3 pairs at 3.20 Å", "energy_meV_per_magnetic_atom": 3.5}, {"order": "the ground state's order (spins opposed in all of the Mn3–Mn4 pairs at 3.11 Å, none of the Mn2–Mn4 pairs at 3.17 Å, half of the Mn1–Mn2 pairs at 3.17 Å and none of the Mn1–Mn3 pairs at 3.20 Å)", "energy_meV_per_magnetic_atom": 5.3}]}, "structure": {"cell": {"a": 6.019, "b": 3.739, "c": 7.087, "beta": 89.95}, "sites": [["Mn", "1a", 0, 0, 0], ["Mn", "1a", 0.5037, 0, 0.1415], ["Mn", "1b", 0.0579, 0.5, 0.6434], ["Mn", "1b", 0.5651, 0.5, 0.5022], ["Co", "1a", 0.8738, 0, 0.3818], ["Ni", "1a", 0.3794, 0, 0.7642], ["Ni", "1b", 0.1805, 0.5, 0.2646], ["Ni", "1b", 0.6703, 0.5, 0.8831], ["Ge", "1a", 0.2652, 0, 0.4483], ["Ge", "1a", 0.7646, 0, 0.6994], ["Ge", "1b", 0.2878, 0.5, 0.9483], ["Ge", "1b", 0.7969, 0.5, 0.1964]], "relaxed_in": "r²SCAN", "starting_structure": "a calculated one from the Materials Project"}, "ground_state": {"method": "r²SCAN", "program": "dft", "energy_above_hull_meV_per_atom": 25}, "notes_on_the_results": {"notes": ["By their coarse meshes of k-points, the list's energies can be several meV off.", "The magnetic order is undecided, since the lowest states are too close to rank with confidence. One of them has a net moment of 15.0 μB per formula unit, and the values are for another. Spins are parallel out to 2.77 Å, and opposed in all of the Co–Mn1 pairs at 2.81 Å and in all of the Co–Mn3 pairs at 2.86 Å.", "This is the lowest state found from 40 collinear starts. The list's distances and energies, per Mn or Co atom, are from rougher runs with fewer k-points, on the structure relaxed from parallel spins. With the two compared states relaxed and with the full k-points, this state lies 1.1 meV per Mn or Co atom below parallel spins. The list leaves out further states, from +25 up."]}}